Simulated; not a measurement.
{"formula": "Mg2Pd3In", "space_group": "P-3m1", "property": "orbital make-up of the electronic states", "method": {"name": "r²SCAN, with Löwdin's projections of the states", "program": "our DFT code", "known_error": "In our tests on 61 crystals, our DFT code and VASP agreed within 0.05 eV on a centre and 1 point on a share nine times in ten, but another choice of orbitals often changes a share by 10 to 60% of itself, and typically moves a centre by 0.1 eV, or by 0.3 for an early metal's d and 0.7 for a metal's p."}, "notes": ["Our DFT code projects the states on free atoms' orbitals, made orthogonal by Löwdin's method, and our own script averages over energy, so counts and shares are approximate.", "A shell's centre is the mean energy of the middle 80% of its filled states, over all its element's atoms, and its marks are the means around their 10% and 90% points. Its count includes its share of the bonds, so a formally empty shell has one too.", "Energies are from the Fermi level, and states are counted down to −12 eV, or −17 for In 5s and In 5p. A shell may have gaps between its marks, so its centre is a mean and needn't be a level. Weight in a distant band can pull a mark far out, and the centre too.", "Densities of states are of both spins, and are converged to about 5%, except beside narrow peaks and in dips. Those at the Fermi level are averaged over about 0.1 eV, so beside a steep edge they take in its tail.", "The rest of the states lies in shells that aren't named, such as most elements' outer s, or in no orbital, as between the atoms. Most metals' empty p shells aren't projected on, so their neighbours' counts and shares take in part of that weight.", "These states are calculated without spin–orbit coupling, which would split In 5p."], "structure": {"cell": {"a": 4.519, "c": 11.064}, "sites": [["Mg", "1a", 0, 0, 0], ["Mg", "1b", 0, 0, 0.5], ["Mg", "2d", "1/3", "2/3", 0.1641], ["Pd", "2c", 0, 0, 0.2469], ["Pd", "2d", "1/3", "2/3", 0.4166], ["Pd", "2d", "1/3", "2/3", 0.9184], ["In", "2d", "1/3", "2/3", 0.6679]], "relaxed_in": "r²SCAN", "starting_structure": "a calculated one from the Alexandria database"}, "values": {"filled_shells": {"Pd 4d": {"electrons_per_atom": 9.5, "centre_eV": -3.22, "lower_mark_eV": -4.5, "upper_mark_eV": -2.1}, "In 5s": {"electrons_per_atom": 1.2, "centre_eV": -6.4, "lower_mark_eV": -8.2, "upper_mark_eV": -1.8}, "In 5p": {"electrons_per_atom": 2.6, "centre_eV": -3.28, "lower_mark_eV": -5.7, "upper_mark_eV": -0.4}}, "states_at_the_fermi_level_per_eV_per_atom": 0.34, "mean_states_per_eV_per_atom_in_ranges_from_the_fermi_level": {"−1.5 to 0 eV": 0.29, "−0.3 to 0 eV": 0.35, "0 to 0.3 eV": 0.34, "0 to 1.5 eV": 0.29}, "shares_at_the_fermi_level_percent": {"Pd 4d": 31, "In 5p": 28, "In 5s": 4, "the rest": 37}, "states_at_the_fermi_level_per_eV_per_atom_of_its_element": {"Pd 4d": 0.21, "In 5s": 0.082, "In 5p": 0.57}}, "ground_state": {"method": "r²SCAN", "program": "our DFT code", "energy_above_hull_meV_per_atom": 1, "magnetic_order": "none"}, "notes_on_the_results": {"notes": ["Within 1.5 eV of the Fermi level the density of states, per eV and atom and averaged over about 0.1 eV, is highest (0.53) at −0.50 eV. It stays above half of that from −0.72 to +1.08 eV. Within 1.5 eV of the Fermi level it is lowest (0.15) at −0.90 eV."]}, "run_times": {"this_property": ["Our DFT code, r²SCAN single point with density of states (12 atoms, 324 k-points, 1,734-point k-mesh for the density of states): 14 s on 16 vCPUs (AMD EPYC)."]}}